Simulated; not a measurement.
{"formula": "Hf5N4", "space_group": "R-3m", "property": "Bader charges", "method": {"name": "r²SCAN, with Bader's analysis of the density", "program": "our DFT code", "known_error": "In our tests on over 100 crystals, our DFT code's and VASP's mean charges of an element differed by 0.01 e in the median, and by about 0.3 e at most, in perchlorates, where our DFT code's match a calculation with all the electrons."}, "notes": ["Sites are numbered by element in the order of the structure's list, and are given only where an element's atoms differ by 0.05 e or more.", "A Bader charge is not an oxidation state: in a salt it's usually smaller, and in an alloy it also counts how the atoms share the space.", "Our own script averages the atoms' charges, and gives any maximum of the density on a bond between two like atoms of a non-metal or metalloid to those atoms.", "Electrons between the atoms, as in an electride, count as an atom's unless the density has a maximum there.", "The values leave out spin–orbit coupling.", "The remaining notes are on the crystal's structure and ground state.", "Another structure of this formula, one from Alexandria in space group I4/m, lies 21 meV per atom below the crystal."], "structure": {"cell": {"a": 3.191, "c": 39.375}, "sites": [["Hf", "3a", 0, 0, 0], ["Hf", "6c", 0, 0, 0.1997], ["Hf", "6c", 0, 0, 0.401], ["N", "6c", 0, 0, 0.0986], ["N", "6c", 0, 0, 0.3001]], "relaxed_in": "r²SCAN", "starting_structure": "a calculated one, made by putting other elements into a structure from the Materials Project or the Crystallography Open Database and relaxing it with the learned potential PET-OMat"}, "values": {"mean_charges_e": {"Hf": 1.6, "N": -2.0}, "charges_of_unlike_sites_e": {"Hf1": 2.05, "Hf2": 0.89, "Hf3": 2.08}, "mean_basin_volumes_Å3": {"Hf": 13.5, "N": 12.0}}, "ground_state": {"method": "r²SCAN", "program": "our DFT code", "energy_above_hull_meV_per_atom": 65, "magnetic_order": "none"}, "run_times": {"this_property": ["Our DFT code, r²SCAN single point with Bader charges (9 atoms, 1,024 k-points): 83 s on 4 vCPUs (Intel Xeon)."]}}